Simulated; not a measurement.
{"formula": "Mn2SiSe4", "space_group": "Pnma", "property": "effective masses", "method": {"name": "r²SCAN without spin–orbit coupling or phonons, as the bare bands' conductivity masses, averaged over each edge's carriers at 300 K", "program": "The DFT code and BoltzTraP2 26.3.1", "known_error": "We have no test on magnets, whose masses depend strongly on the functional."}, "notes": ["A carrier's mass is the harmonic mean over directions.", "The distance to the next band is the least at one k-point, among the states within 0.1 eV of the edge.", "The moments are held in their order, which a real crystal may have lost at 300 K. Another order, even of nearly the same energy, can halve or double a heavy mass.", "Values are capped at 50 mₑ. A heavier mass is only rough, and the interpolation's noise can make it far too light.", "The remaining notes are on the crystal's structure and ground state.", "r²SCAN can choose the wrong magnetic order, or give one to a crystal that really has none."], "caution": "Some of these results are doubtful; see the notes after them.", "values": {"electron_mass_mₑ": 0.69, "electron_masses_by_direction_mₑ": {"along b": 0.54, "along c": 0.77, "along a": 0.82}, "electron_density_of_states_mass_mₑ": 0.64, "effective_density_of_conduction_states_at_300_K_per_cm3": 1.3e+19, "conduction_bottom_at": "Γ", "distance_to_the_next_conduction_band_of_its_spin_eV": 0.28, "hole_mass_mₑ": 0.84, "hole_masses_by_direction_mₑ": {"along b": 0.37, "along c": 1.2, "along a": "over 50"}, "hole_density_of_states_mass_mₑ": 1.4, "effective_density_of_valence_states_at_300_K_per_cm3": 4.2e+19, "valence_top_at": "Γ", "distance_to_the_next_valence_band_of_its_spin_eV": 0.3}, "structure": {"cell": {"a": 13.281, "b": 7.755, "c": 6.238}, "sites": [["Mn", "4a", 0, 0, 0], ["Mn", "4c", 0.2313, 0.25, 0.4926], ["Si", "4c", 0.4114, 0.25, 0.9058], ["Se", "4c", 0.0696, 0.25, 0.7421], ["Se", "4c", 0.4077, 0.25, 0.2673], ["Se", "8d", 0.1679, 0.5191, 0.2493]], "relaxed_in": "r²SCAN", "starting_structure": "a calculated one from the Materials Project"}, "ground_state": {"method": "r²SCAN", "program": "dft", "energy_above_hull_meV_per_atom": 7, "magnetic_order": "antiferromagnetic"}, "notes_on_the_results": {"notes": ["Holes, whose edge lies at Γ: 0.37 mₑ along b, 1.17 along c and 61 along a, with a harmonic mean of 0.84. Their density-of-states mass, with all bands and valleys, is 1.42 mₑ. At the edge's own wavevector, the next band of its spin lies 0.47 eV lower. Among the states within 0.1 eV of the edge, that vertical distance falls to about 0.30 eV.", "The gap of these bands, 1.09 eV, is well under HSE06's, 1.92, so their edges may be other states than the real ones, or have other shapes.", "The remaining notes are on the crystal's structure and ground state.", "Without a U, the gap in r²SCAN of a compound with moments on an open d shell can be several times too narrow."]}, "run_times": {"this_property": ["r²SCAN single point with band energies, 6 runs (28 atoms, 72 k-points, spin-polarised): from 63 s (bands at 28 k-points) to 3.9 min (bands at 320 k-points) on 16 vCPUs (AMD EPYC), summing to 16 min.", "BoltzTraP2, band interpolation and Boltzmann transport (28 atoms, 12 bands, 669 irreducible k-points): 20 s on 4 vCPUs (AMD EPYC).", "Together these used 4.2 vCPU-hours."]}}